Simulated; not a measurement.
{"formula": "Bi2GeO5", "space_group": "Cmc2_1", "property": "spontaneous polarisation and its reversal", "method": {"name": "r²SCAN, by the Berry phase along a path from a relaxed non-polar structure, at 0 K", "program": "The DFT code, with our own scripts for that structure, the path, the branch and the barrier", "known_error": "In our tests on 22 ferroelectric phases, the polarisation at 0 K was typically 28% from the one measured at finite temperature and usually too high, by half or more in all five with barriers under 5 meV per atom. At worst it was 6.6 times the measured one in SrBi₂Ta₂O₉ and 3.5 times in Sn₂P₂S₆, or 1.9 and 2.3 times other published values, which we took up only after seeing those misses. No measurement tests the barrier or the field."}, "notes": ["The polarisation is the change from the reference, a non-polar structure halfway to the reversed crystal, on the one branch that the Berry phase follows over 7 points of a path from there to the crystal, which are interpolated and not relaxed. It is the charge that this route carries, and one that moves other atoms, or turns whole molecules, can give another size or the opposite sign.", "The reference was relaxed with its symmetry held, and is given with its own axes, origin and order of sites.", "The reference is the top of the path. Another route could be easier.", "The ideal field comes from the path's steepest slope of the energy against the polarisation, with the whole crystal turning over at once. Real crystals switch at far lower fields, by moving the walls between domains, if they don't break down first.", "Where a cation has a lone pair, as Pb, Bi and Sn can, r²SCAN can greatly overstate the polar distortion, as it did in PbTiO₃ and Sn₂P₂S₆.", "The values leave out spin–orbit coupling.", "The remaining notes are on the crystal's structure and ground state.", "With spin–orbit coupling a gap in r²SCAN is usually too narrow, so it needn't be nearer the real one than the gap without."], "caution": "The crystal's structure or ground state is in some doubt; see the notes after the results.", "structure": {"cell": {"a": 15.722, "b": 5.52, "c": 5.402}, "sites": [["Bi", "8b", 0.1684, 0.2194, 0], ["Ge", "4a", 0, 0.3138, 0.4577], ["O", "4a", 0, 0.4164, 0.7717], ["O", "8b", 0.0959, 0.1682, 0.4064], ["O", "8b", 0.2481, 0.0147, 0.7235]], "relaxed_in": "r²SCAN", "starting_structure": "a calculated one from the Materials Project"}, "values": {"spontaneous_polarisation_μC_per_cm2": 31.8, "switching_barrier_upper_bound_meV_per_atom": 25.5, "polar_well_depth_upper_bound_meV_per_atom": 25.5, "ideal_switching_field_upper_bound_MV_per_cm": 13.4, "its_components_along_the_axes_μC_per_cm2": {"c": 31.8}, "quanta_between_branches_μC_per_cm2": {"c": 36.9}, "shifts_along_the_polarisation_Å": {"Bi": 0.24, "Ge": 0.01, "O1": 0.35, "O2": -0.27, "O3": 0.09}, "reference_band_gap_eV": 2.93, "reference_energy_above_the_crystal_meV_per_atom": 25.5, "reference_structure": {"space_group": "Cmcm", "cell": {"a": 15.558, "b": 5.558, "c": 5.455}, "sites": [["Bi", "8g", 0.1687, 0.286, 0.25], ["Ge", "4c", 0, 0.8015, 0.25], ["O", "4a", 0, 0, 0], ["O", "8e", 0.2512, 0, 0], ["O", "8g", 0.0981, 0.6575, 0.25]]}}, "ground_state": {"method": "r²SCAN", "program": "dft", "energy_above_hull_meV_per_atom": 8, "magnetic_order": "none"}, "notes_on_the_results": {"notes": ["The shifts of the crystal's sites run from the reference to the crystal, and are measured from the mean of the O atoms. The largest shift in any direction is 0.58 Å, of O.", "The path has a gap at every point that was calculated.", "The remaining notes are on the crystal's structure and ground state.", "Learned potentials relaxed some other structures of this formula and put them higher, and DFT didn't calculate them, so one may still be lower.", "Without spin–orbit coupling, a wide gap in r²SCAN of an oxide of Bi is typically within about 10% of the measured edge of absorption."]}, "run_times": {"this_property": ["r²SCAN relaxation (16 atoms, 36 k-points, 8 steps): 50 s on 4 vCPUs (AMD EPYC).", "r²SCAN single point (16 atoms, 200 k-points): 11 s on 4 vCPUs (AMD EPYC).", "r²SCAN single point with band energies (16 atoms, 36 k-points, bands at 73 k-points): 10 s on 16 vCPUs (AMD EPYC).", "r²SCAN single point with band energies (16 atoms, 36 k-points, bands at 26 k-points): 10 s on 4 vCPUs (AMD EPYC).", "r²SCAN single point with Berry-phase polarisation, 7 runs (16 atoms, 5×5×5 k-mesh): 27 to 72 s each on 4 vCPUs (AMD EPYC), summing to 4.9 min.", "Together these used 27 vCPU-minutes."]}}